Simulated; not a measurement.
{"formula": "MoO3", "space_group": "Pc", "property": "Pockels effect", "method": {"name": "r²SCAN perturbation theory for χ⁽²⁾, the Raman tensors and the Born charges, and r²SCAN+rVV10 finite displacements for the vibrations at Γ, in a clamped cell at 0 K and at low optical frequency", "program": "The DFT code, with our own scripts for combining those by Veithen, Gonze and Ghosez's formula", "known_error": "In our tests on ten bulk crystals with gaps over 1.5 eV in r²SCAN, a main entry was typically 16% from the measured one and 0.6 to 1.3 times it, but three or four times off against films of AlN and GaN, and other entries were rougher."}, "notes": ["r is in Voigt's notation, with x along a, y along b and z normal to both. Symmetry gives the entries that aren't listed, and all change sign in the inverted crystal.", "Each largest value is over all polarisations of the light and directions of the field. The field's sense, which isn't given, is the one that makes r positive, and its parts' signs follow that.", "A field E changes the refractive index n by −n³rE/2.", "The electrons' and the ions' parts are given for the six largest entries only.", "The remaining notes are on the crystal's structure and ground state.", "The gap in r²SCAN+rVV10 is typically 20 to 30% too narrow, by our tests."], "caution": "The crystal's structure or ground state is in some doubt; see the notes after the results.", "structure": {"cell": {"a": 8.363, "b": 4.878, "c": 5.328, "beta": 112.34}, "sites": [["Mo", "2a", 0, 0.23, 0], ["Mo", "2a", 0.4989, 0.2696, 0.2446], ["O", "2a", -0.024, 0.5398, 0.1695], ["O", "2a", 0.107, -0.0299, 0.8019], ["O", "2a", 0.2937, 0.39, 0.1203], ["O", "2a", 0.482, 0.0244, 0.9339], ["O", "2a", 0.6026, 0.5064, 1.0299], ["O", "2a", 0.8024, 0.0815, 0.8817]], "relaxed_in": "r²SCAN+rVV10", "starting_structure": "a calculated one from the Materials Project"}, "values": {"largest_r_pm_per_V": 52.3, "largest_n3r_pm_per_V": 793, "largest_n3r_over_the_permittivity_along_the_field_pm_per_V": 31.0, "of_the_largest_r": {"light_polarised": "at θ = 55° from z and φ = 127° from x", "field": "at θ = 57° from z and φ = 104° from x", "electrons_part_pm_per_V": 5.59, "ions_part_pm_per_V": 46.7, "clamped_permittivity_along_the_field": 50.2, "vibrations_that_give_most": [{"frequency_cm-1": 115, "part_pm_per_V": 18.0, "kinetic_energy": "59% on Mo and 41% on O"}, {"frequency_cm-1": 247, "part_pm_per_V": 4.88, "kinetic_energy": "78% on O and 22% on Mo"}]}, "of_the_largest_n3r": {"light_polarised": "at θ = 50° from z and φ = 117° from x", "field": "at θ = 57° from z and φ = 104° from x", "refractive_index": 2.499, "r_pm_per_V": 50.8, "electrons_part_pm_per_V": 5.23, "ions_part_pm_per_V": 45.6, "vibrations_that_give_most": [{"frequency_cm-1": 115, "part_pm_per_V": 17.8, "kinetic_energy": "59% on Mo and 41% on O"}, {"frequency_cm-1": 247, "part_pm_per_V": 4.74, "kinetic_energy": "78% on O and 22% on Mo"}]}, "of_the_largest_n3r_over_the_permittivity": {"light_polarised": "at θ = 44° from z and φ = 121° from x", "field": "at θ = 87° from z and φ = 170° from x", "refractive_index": 2.494, "r_pm_per_V": 19.2, "electrons_part_pm_per_V": 3.35, "ions_part_pm_per_V": 15.8, "clamped_permittivity_along_the_field": 9.58, "vibrations_that_give_most": [{"frequency_cm-1": 115, "part_pm_per_V": 3.67, "kinetic_energy": "59% on Mo and 41% on O"}, {"frequency_cm-1": 247, "part_pm_per_V": 2.82, "kinetic_energy": "78% on O and 22% on Mo"}]}, "r_pm_per_V": {"r42": 31.2, "r62": -30.0, "r33": 22.4, "r53": -19.1, "r23": 18.1, "r13": 9.29, "r31": -8.96, "r21": -7.16, "r11": -6.49, "r51": 5.36}, "electrons_parts_pm_per_V": {"r42": 2.24, "r62": -2.93, "r33": 2.46, "r53": -3.03, "r23": 2.37, "r13": 1.75}, "ions_parts_pm_per_V": {"r42": 29.0, "r62": -27.1, "r33": 20.0, "r53": -16.1, "r23": 15.7, "r13": 7.54}, "refractive_indices_for_light_polarised": {"at θ = 76° from z and φ = 0° from x": 1.945, "at θ = 14° from z and φ = 180° from x": 2.504, "along b": 2.553}}, "measured": ["Measured on MoO3 (Pnma): refractive index 2.3."], "ground_state": {"method": "r²SCAN+rVV10", "program": "dft", "energy_above_hull_meV_per_atom": 79, "magnetic_order": "none"}, "notes_on_the_results": {"notes": ["The electrons' response keeps r²SCAN's own gap, which is about 1.6 eV on its k-mesh, though a mesh can miss the band edges. The cell is clamped, as above its acoustic resonances, so the part that a piezoelectric strain adds is left out.", "The remaining notes are on the crystal's structure and ground state.", "In a separate calculation of its elastic constants at 0 K, a strain lowered the structure's energy, so it came out mechanically unstable. These values are for it undistorted.", "The crystal's relaxation moved far from the starting structure.", "The crystal lies 79 meV per atom above another structure of this formula, in space group P2_1/c.", "Another structure of this formula, a measured one (COD 9014987) in space group Pnma, lies 55 meV per atom below the crystal."]}, "run_times": {"this_property": ["r²SCAN DFPT Raman tensors and χ⁽²⁾ with their ground state (16 atoms, 75 k-points, 144-point k-mesh for the density and further k-points of its own for the field's response): 3.9 min on 16 vCPUs (AMD EPYC).", "r²SCAN+rVV10 finite-difference Γ-point phonons with their ground state (16 atoms, 72 k-points): 2.4 min on 16 vCPUs (AMD EPYC).", "r²SCAN DFPT permittivity and Born charges with their ground state (16 atoms, 72 k-points, further k-points of its own for the field's response): 60 s on 16 vCPUs (AMD EPYC).", "Together these used 1.9 vCPU-hours."]}}